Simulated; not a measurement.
{"series": "Adatoms on bare α-Al₂O₃(0001)", "what_changes": "the adatom", "about": "These values are gathered from the members' own records, and the series may have further members that aren't given here. A pair of members is compared in the methods that have both. The methods disagree on it if two put it in opposite orders, each by more than any stated margin, and it's otherwise too close to tell if one is within that margin. Signs are counted likewise. A percentage is null where the mean size is within the margin. Agreement between methods doesn't show that they're right.", "quantities": [{"quantity": "adsorption energy, in eV", "methods_and_checks": ["Plane-wave PAW in the DFT code. Sites and paths were searched on a learned potential that was corrected to each member's first method, and were converged in every semilocal one, while any hybrid's values are single points. An adsorption energy is from the clean slab and the free atom, and is negative where the atom binds. Against 26 measured adsorption energies of metal atoms, nearly all on metals, r²SCAN+rVV10's median error is 26% (0.53 eV; always guessing the measured median gives 15%), and it binds too strongly in 21. That misses our mark of 10%."], "members": [{"member": "H", "note": "Its own record lists a doubt.", "r²SCAN+rVV10": -1.197, "rev-vdW-DF2": -1.272, "PBEsol": -1.219, "HSE06+D3(BJ)": -1.134}, {"member": "C", "r²SCAN+rVV10": -2.38, "rev-vdW-DF2": -2.503, "PBEsol": -2.686, "HSE06+D3(BJ)": -2.339}, {"member": "N", "note": "Its own record lists a doubt.", "r²SCAN+rVV10": -0.989, "rev-vdW-DF2": -1.295, "PBEsol": -1.437, "HSE06+D3(BJ)": -0.955}, {"member": "O", "r²SCAN+rVV10": -2.034, "rev-vdW-DF2": -2.379, "PBEsol": -2.547, "HSE06+D3(BJ)": -1.777}, {"member": "F", "note": "Its own record lists a doubt.", "r²SCAN+rVV10": -3.411, "rev-vdW-DF2": -3.838, "PBEsol": -3.744, "HSE06+D3(BJ)": -2.58}, {"member": "Na", "note": "Its own record lists a doubt.", "r²SCAN+rVV10": -1.698, "rev-vdW-DF2": -1.411, "PBEsol": -1.515, "HSE06+D3(BJ)": -1.787}, {"member": "Mg", "note": "Its own record lists a doubt.", "r²SCAN+rVV10": -1.701, "rev-vdW-DF2": -1.239, "PBEsol": -1.299, "HSE06+D3(BJ)": -1.488}, {"member": "Al", "r²SCAN+rVV10": -2.888, "rev-vdW-DF2": -2.624, "PBEsol": -2.739, "HSE06+D3(BJ)": -2.714}, {"member": "Si", "note": "Its own record lists a doubt.", "r²SCAN+rVV10": -2.462, "rev-vdW-DF2": -2.6, "PBEsol": -2.737, "HSE06+D3(BJ)": -2.551}, {"member": "S", "note": "Its own record lists a doubt.", "r²SCAN+rVV10": -1.924, "rev-vdW-DF2": -2.044, "PBEsol": -2.137, "HSE06+D3(BJ)": -1.946}, {"member": "Cl", "note": "Its own record lists a doubt.", "r²SCAN+rVV10": -1.853, "rev-vdW-DF2": -2.053, "PBEsol": -1.954, "HSE06+D3(BJ)": -1.157}, {"member": "Ti", "r²SCAN+rVV10": -3.371, "rev-vdW-DF2": -3.485, "PBEsol": -3.617, "HSE06+D3(BJ)": -3.369}, {"member": "V", "note": "Its own record lists a doubt.", "r²SCAN+rVV10": -3.097, "rev-vdW-DF2": -2.818, "PBEsol": -2.883, "HSE06+D3(BJ)": -2.93}, {"member": "Cr", "note": "Its own record lists a doubt.", "r²SCAN+rVV10": -1.561, "rev-vdW-DF2": -1.475, "PBEsol": -1.432, "HSE06+D3(BJ)": -1.168}, {"member": "Ni", "note": "Its own record lists a doubt.", "r²SCAN+rVV10": -2.034, "rev-vdW-DF2": -1.794, "PBEsol": -1.995, "HSE06+D3(BJ)": -1.736}, {"member": "Cu", "r²SCAN+rVV10": -1.406, "rev-vdW-DF2": -1.067, "PBEsol": -1.204, "HSE06+D3(BJ)": -1.068}, {"member": "Zn", "r²SCAN+rVV10": -0.383, "rev-vdW-DF2": -0.314, "PBEsol": -0.315}, {"member": "Ga", "note": "Its own record lists a doubt.", "r²SCAN+rVV10": -1.819, "rev-vdW-DF2": -1.668, "PBEsol": -1.763, "HSE06+D3(BJ)": -1.706}, {"member": "Ge", "r²SCAN+rVV10": -1.993, "rev-vdW-DF2": -2.093, "PBEsol": -2.148, "HSE06+D3(BJ)": -1.995}, {"member": "Y", "note": "Its own record lists a doubt, and the adatom is only metastable on the surface.", "r²SCAN+rVV10": -4.479, "rev-vdW-DF2": -4.162, "PBEsol": -4.194, "HSE06+D3(BJ)": -4.286}, {"member": "Zr", "note": "Its own record lists a doubt, and the adatom is only metastable on the surface. A rearranged structure has an adsorption energy of -4.30 eV in r²SCAN+rVV10.", "r²SCAN+rVV10": -4.114, "rev-vdW-DF2": -4.542, "PBEsol": -4.715, "HSE06+D3(BJ)": -4.359}, {"member": "Nb", "note": "Its own record lists a doubt.", "r²SCAN+rVV10": -3.178, "rev-vdW-DF2": -3.449, "PBEsol": -3.496, "HSE06+D3(BJ)": -3.205}, {"member": "Mo", "note": "Its own record lists a doubt.", "r²SCAN+rVV10": -1.282, "rev-vdW-DF2": -1.607, "PBEsol": -1.594, "HSE06+D3(BJ)": -1.338}, {"member": "Ru", "note": "Its own record lists a doubt.", "r²SCAN+rVV10": -1.844, "rev-vdW-DF2": -2.04, "PBEsol": -2.204, "HSE06+D3(BJ)": -1.633}, {"member": "Rh", "note": "Its own record lists a doubt.", "r²SCAN+rVV10": -2.107, "rev-vdW-DF2": -2.299, "PBEsol": -2.472, "HSE06+D3(BJ)": -1.914}, {"member": "Pd", "r²SCAN+rVV10": -1.839, "rev-vdW-DF2": -1.611, "PBEsol": -1.703, "HSE06+D3(BJ)": -1.544}, {"member": "Ag", "r²SCAN+rVV10": -0.888, "rev-vdW-DF2": -0.654, "PBEsol": -0.681, "HSE06+D3(BJ)": -0.751}, {"member": "In", "note": "Its own record lists a doubt.", "r²SCAN+rVV10": -1.788, "rev-vdW-DF2": -1.589, "PBEsol": -1.627, "HSE06+D3(BJ)": -1.746}, {"member": "Sn", "note": "Its own record lists a doubt.", "r²SCAN+rVV10": -1.919, "rev-vdW-DF2": -1.99, "PBEsol": -2.025, "HSE06+D3(BJ)": -1.921}, {"member": "Sb", "r²SCAN+rVV10": -1.1, "rev-vdW-DF2": -1.233, "PBEsol": -1.167, "HSE06+D3(BJ)": -1.185}, {"member": "Hf", "note": "Its own record lists a doubt, and the adatom is only metastable on the surface. A rearranged structure has an adsorption energy of -4.95 eV in r²SCAN+rVV10.", "r²SCAN+rVV10": -4.522, "rev-vdW-DF2": -4.509, "PBEsol": -4.786, "HSE06+D3(BJ)": -4.503}, {"member": "Ta", "note": "Its own record lists a doubt.", "r²SCAN+rVV10": -3.797, "rev-vdW-DF2": -3.748, "PBEsol": -4.061, "HSE06+D3(BJ)": -3.665}, {"member": "W", "note": "Its own record lists a doubt.", "r²SCAN+rVV10": -2.244, "rev-vdW-DF2": -2.529, "PBEsol": -2.546, "HSE06+D3(BJ)": -2.203}, {"member": "Re", "r²SCAN+rVV10": -1.697, "rev-vdW-DF2": -1.31, "PBEsol": -1.494, "HSE06+D3(BJ)": -1.561}, {"member": "Os", "note": "Its own record lists a doubt.", "r²SCAN+rVV10": -2.155, "rev-vdW-DF2": -1.946, "PBEsol": -2.196, "HSE06+D3(BJ)": -1.879}, {"member": "Ir", "note": "Its own record lists a doubt.", "r²SCAN+rVV10": -2.207, "rev-vdW-DF2": -2.342, "PBEsol": -2.521, "HSE06+D3(BJ)": -2.039}, {"member": "Pt", "note": "Its own record lists a doubt.", "r²SCAN+rVV10": -2.445, "rev-vdW-DF2": -2.433, "PBEsol": -2.536, "HSE06+D3(BJ)": -2.239}, {"member": "Au", "r²SCAN+rVV10": -1.225, "rev-vdW-DF2": -1.015, "PBEsol": -1.01, "HSE06+D3(BJ)": -0.961}, {"member": "Pb", "r²SCAN+rVV10": -1.699, "rev-vdW-DF2": -1.805, "PBEsol": -1.805, "HSE06+D3(BJ)": -1.698}, {"member": "Bi", "r²SCAN+rVV10": -0.89, "rev-vdW-DF2": -1.104, "PBEsol": -1.0, "HSE06+D3(BJ)": -1.045}], "agreement": {"margin": 0.02, "all methods": {"on_each_member's_sign": {"agree": 40, "disagree": 0}, "on_each_pair's_order": {"agree": 672, "disagree": 78, "too_close_to_tell": 30}}, "rev-vdW-DF2 against r²SCAN+rVV10": {"on_each_member's_sign": {"agree": 40, "disagree": 0}, "on_each_pair's_order": {"agree": 714, "disagree": 45, "too_close_to_tell": 21}, "mean_difference": -0.00673, "mean_absolute_difference_as_percent_of_the_mean_size": 9.7, "mean_absolute_difference_in_changes_between_members_as_percent_of_their_mean_size": 26.1}, "PBEsol against r²SCAN+rVV10": {"on_each_member's_sign": {"agree": 40, "disagree": 0}, "on_each_pair's_order": {"agree": 727, "disagree": 29, "too_close_to_tell": 24}, "mean_difference": -0.0896, "mean_absolute_difference_as_percent_of_the_mean_size": 10.4, "mean_absolute_difference_in_changes_between_members_as_percent_of_their_mean_size": 26.5}, "HSE06+D3(BJ) against r²SCAN+rVV10": {"on_each_member's_sign": {"agree": 39, "disagree": 0}, "on_each_pair's_order": {"agree": 673, "disagree": 46, "too_close_to_tell": 22}, "mean_difference": 0.132, "mean_absolute_difference_as_percent_of_the_mean_size": 7.9, "mean_absolute_difference_in_changes_between_members_as_percent_of_their_mean_size": 21.2}}}, {"quantity": "barrier for hopping, in the easiest direction, in eV", "methods_and_checks": ["Plane-wave PAW in the DFT code. Sites and paths were searched on a learned potential that was corrected to each member's first method, and were converged in every semilocal one, while any hybrid's values are single points. A barrier for hopping is the highest saddle on the lowest route that was found from the adatom's lowest site to a copy of it, less that site's energy. On flat faces, mostly of metals, r²SCAN+rVV10's barriers have a median error of 26% against 87 measurements, which misses our mark of 20%. Only 9 of them weren't on metals."], "members": [{"member": "C", "r²SCAN+rVV10": 1.469, "rev-vdW-DF2": 1.154, "PBEsol": 1.118, "HSE06": 1.434}, {"member": "N", "note": "Its own record lists a doubt.", "r²SCAN+rVV10": 0.878, "rev-vdW-DF2": 1.177, "HSE06": 0.847}, {"member": "O", "r²SCAN+rVV10": 1.459, "rev-vdW-DF2": 1.338, "PBEsol": 1.372, "HSE06": 1.454}, {"member": "F", "note": "Its own record lists a doubt.", "r²SCAN+rVV10": 2.424, "rev-vdW-DF2": 2.531, "PBEsol": 2.514, "HSE06": 2.05}, {"member": "Mg", "note": "Its own record lists a doubt.", "r²SCAN+rVV10": 0.79, "PBEsol": 0.581, "HSE06": 0.609}, {"member": "Al", "r²SCAN+rVV10": 0.877, "HSE06": 0.817}, {"member": "Si", "note": "Its own record lists a doubt.", "PBEsol": 0.579}, {"member": "Cl", "note": "Its own record lists a doubt.", "r²SCAN+rVV10": 1.012, "rev-vdW-DF2": 1.118, "PBEsol": 1.115, "HSE06": 0.604}, {"member": "Ti", "r²SCAN+rVV10": 0.995, "rev-vdW-DF2": 0.974, "PBEsol": 1.053, "HSE06": 0.991}, {"member": "Ni", "note": "Its own record lists a doubt.", "r²SCAN+rVV10": 0.433, "rev-vdW-DF2": 0.393, "PBEsol": 0.389, "HSE06": 0.332}, {"member": "Cu", "r²SCAN+rVV10": 0.245, "rev-vdW-DF2": 0.202, "PBEsol": 0.229, "HSE06": 0.192}, {"member": "Zn", "r²SCAN+rVV10": 0.091, "rev-vdW-DF2": 0.119, "PBEsol": 0.182}, {"member": "Ga", "note": "Its own record lists a doubt.", "r²SCAN+rVV10": 0.251, "PBEsol": 0.27, "HSE06": 0.206}, {"member": "Ge", "r²SCAN+rVV10": 0.423, "rev-vdW-DF2": 0.361, "PBEsol": 0.379, "HSE06": 0.383}, {"member": "Nb", "note": "Its own record lists a doubt.", "PBEsol": 1.165}, {"member": "Mo", "note": "Its own record lists a doubt.", "r²SCAN+rVV10": 0.563, "PBEsol": 0.757, "HSE06": 0.522}, {"member": "Ru", "note": "Its own record lists a doubt.", "r²SCAN+rVV10": 0.406, "rev-vdW-DF2": 0.455, "PBEsol": 0.513, "HSE06": 0.27}, {"member": "Rh", "note": "Its own record lists a doubt.", "r²SCAN+rVV10": 0.45, "rev-vdW-DF2": 0.425, "PBEsol": 0.449, "HSE06": 0.318}, {"member": "Pd", "r²SCAN+rVV10": 0.302, "rev-vdW-DF2": 0.25, "PBEsol": 0.29, "HSE06": 0.347}, {"member": "Ag", "r²SCAN+rVV10": 0.134, "rev-vdW-DF2": 0.1, "PBEsol": 0.177, "HSE06": 0.171}, {"member": "Sn", "note": "Its own record lists a doubt.", "r²SCAN+rVV10": 0.373, "rev-vdW-DF2": 0.336, "PBEsol": 0.382, "HSE06": 0.308}, {"member": "Sb", "r²SCAN+rVV10": 0.583, "rev-vdW-DF2": 0.499, "PBEsol": 0.521, "HSE06": 0.571}, {"member": "Ta", "note": "Its own record lists a doubt.", "r²SCAN+rVV10": 1.237, "rev-vdW-DF2": 1.334, "PBEsol": 1.421, "HSE06": 1.311}, {"member": "W", "note": "Its own record lists a doubt.", "r²SCAN+rVV10": 0.88, "rev-vdW-DF2": 0.909, "PBEsol": 1.035, "HSE06": 0.783}, {"member": "Re", "r²SCAN+rVV10": 0.24, "rev-vdW-DF2": 0.215, "PBEsol": 0.245, "HSE06": 0.191}, {"member": "Os", "note": "Its own record lists a doubt.", "r²SCAN+rVV10": 0.44, "rev-vdW-DF2": 0.431, "PBEsol": 0.509, "HSE06": 0.368}, {"member": "Ir", "note": "Its own record lists a doubt.", "r²SCAN+rVV10": 0.345, "rev-vdW-DF2": 0.626, "PBEsol": 0.687, "HSE06": 0.367}, {"member": "Pt", "note": "Its own record lists a doubt.", "r²SCAN+rVV10": 0.543, "rev-vdW-DF2": 0.591, "PBEsol": 0.608, "HSE06": 0.558}, {"member": "Au", "r²SCAN+rVV10": 0.244, "rev-vdW-DF2": 0.224, "PBEsol": 0.253, "HSE06": 0.251}, {"member": "Pb", "rev-vdW-DF2": 0.271, "PBEsol": 0.283}, {"member": "Bi", "r²SCAN+rVV10": 0.431, "rev-vdW-DF2": 0.38, "PBEsol": 0.401, "HSE06": 0.422}], "agreement": {"margin": 0.02, "all methods": {"on_each_member's_sign": {"agree": 29, "disagree": 0}, "on_each_pair's_order": {"agree": 332, "disagree": 36, "too_close_to_tell": 32}}, "r²SCAN+rVV10 against PBEsol": {"on_each_member's_sign": {"agree": 26, "disagree": 0}, "on_each_pair's_order": {"agree": 277, "disagree": 18, "too_close_to_tell": 30}, "mean_difference": -0.0264, "mean_absolute_difference_as_percent_of_the_mean_size": 13.7, "mean_absolute_difference_in_changes_between_members_as_percent_of_their_mean_size": 26.3}, "HSE06 against PBEsol": {"on_each_member's_sign": {"agree": 25, "disagree": 0}, "on_each_pair's_order": {"agree": 249, "disagree": 23, "too_close_to_tell": 28}, "mean_difference": -0.0902, "mean_absolute_difference_as_percent_of_the_mean_size": 19.5, "mean_absolute_difference_in_changes_between_members_as_percent_of_their_mean_size": 35.5}, "rev-vdW-DF2 against PBEsol": {"on_each_member's_sign": {"agree": 24, "disagree": 0}, "on_each_pair's_order": {"agree": 259, "disagree": 0, "too_close_to_tell": 17}, "mean_difference": -0.037, "mean_absolute_difference_as_percent_of_the_mean_size": 6.3, "mean_absolute_difference_in_changes_between_members_as_percent_of_their_mean_size": 7.5}}}]}